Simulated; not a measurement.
{"formula": "RuPdPt14", "space_group": "P4/mmm", "property": "Mössbauer parameters", "of": {"nucleus": "99Ru"}, "method": {"name": "r²SCAN", "program": "dft", "known_error": "In our tests its isomer shifts missed 11 measured ones by 0.06 mm/s on average, of a range of 1.9."}, "notes": ["The parameters are for atoms at rest. Velocities are for the γ ray of 89.4 keV. The coupling is eQVzz, for the excited level's tabulated quadrupole moment Q of +231 mb (Stone, IAEA, INDC(NDS)-0833, 2021).", "The hyperfine field rests on the calculated magnetic order, leaves out its orbital and dipolar parts, which can be as large, and isn't given as a value. In our tests on two oxides, with parallel spins, it was 0.9 and 2.9 times the measured one.", "The isomer shift is against Ru metal, from the density at the nucleus by a straight line that is fitted to the measured shifts of 11 sites. Four of those are complex ions, which we calculated in salts of our own choice. We haven't compared this nucleus's calculated couplings with measured ones.", "Spin–orbit coupling is left out, which can move the gradients at and beside Pt. In our tests it moved some heavy elements' by next to nothing, and Bi's in Bi₂Se₃ by over half.", "The gradients are those of the magnetic state, whose order, uneven filling of the orbitals or slight distortion can give a site a gradient or an asymmetry that the structure's symmetry forbids.", "The remaining notes are on the crystal's structure and ground state.", "The magnetic orders were compared without spin–orbit coupling, which is strong on Ru, and can change which is lowest.", "r²SCAN can give a metal moments that are too large, or that the real one lacks, and can choose the wrong order."], "caution": "Some of these results are doubtful; see the notes after them.", "values": {"sites": {"Ru": {"isomer_shift_mm_per_s": -0.37, "quadrupole_coupling_mm_per_s": 0.06, "Vzz_1e21_V_per_m2": 0.79, "asymmetry": 0, "Vzz_axis": "along c", "contact_hyperfine_field_T": null}}}, "structure": {"cell": {"a": 5.561, "c": 7.857}, "sites": [["Ru", "1a", 0, 0, 0], ["Pd", "1c", 0.5, 0.5, 0], ["Pt", "1b", 0, 0, 0.5], ["Pt", "1d", 0.5, 0.5, 0.5], ["Pt", "2e", 0, 0.5, 0.5], ["Pt", "2f", 0, 0.5, 0], ["Pt", "8r", 0.2482, 0.2482, 0.2464]], "relaxed_in": "r²SCAN", "starting_structure": "a calculated one from the Alexandria database"}, "ground_state": {"method": "r²SCAN", "program": "dft", "energy_above_hull_meV_per_atom": 4, "magnetic_order": "antiferromagnetic"}, "notes_on_the_results": {"notes": ["At Ru, a coarser mesh of k-points changes the quadrupole coupling by 0.01 mm/s.", "At Ru the calculation gives a contact hyperfine field of size 29.4 T.", "By Löwdin's projections, Ru's d orbitals hold 7.07 electrons, and dxy + dx²−y² − (dxz + dyz)/2 − dz² is +0.03, with z along the axis of Vzz. These counts move charge from anions to cations, so they compare only between sites with like neighbours, and to about 0.03 electron. A positive imbalance makes Vzz more positive, but uneven p orbitals, which aren't counted, often outweigh it."]}, "run_times": {"this_property": ["r²SCAN single point with electric field gradients, 2 runs (32 atoms, spin-polarised): 43 s (108 k-points) and 52 s (200 k-points) on 16 vCPUs (AMD EPYC).", "r²SCAN single point (32 atoms, 320 k-points, spin-polarised): 2.0 min on 16 vCPUs (AMD EPYC).", "Together these used 58 vCPU-minutes."]}}